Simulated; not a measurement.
{"formula": "Co8PdS8", "space_group": "Fm-3m", "property": "altermagnetism and spin splitting", "method": {"name": "r²SCAN", "program": "dft", "known_error": "Its classing of a given order agreed with a second analysis for all 137 antiferromagnets in our tests, so it is as sure as the calculated order and structure."}, "caution": "The crystal's structure or ground state is in some doubt; see the notes after the results.", "structure": {"cell": {"a": 9.933}, "sites": [["Co", "32f", 0.3736, 0.3736, 0.3736], ["Pd", "4a", 0, 0, 0], ["S", "8c", 0.25, 0.25, 0.25], ["S", "24e", 0.2493, 0, 0]], "relaxed_in": "r²SCAN", "starting_structure": "a calculated one from the Open Quantum Materials Database"}, "values": {"is_altermagnet": false, "largest_spin_moment_within_a_sphere_μB": 0.54}, "ground_state": {"method": "r²SCAN", "program": "dft", "energy_above_hull_meV_per_atom": 53, "magnetic_order": "antiferromagnetic", "kind_of_order_is_decided_in_this_method": false}, "notes_on_the_results": {"notes": ["In the calculated order, spins are opposed in 1/3 of the Co–Co pairs at 2.51 Å and in 2/3 at 3.47 Å. The real crystal's pattern can be another.", "It isn't an altermagnet, since an inversion takes one spin's atoms to the other's, which makes the two spins' bands the same at every k-point. None of the orders that were searched is one.", "The remaining notes are on the crystal's structure and ground state.", "The magnetic order is undecided, since the lowest states are too close to rank with confidence. DFT often gives a metal weak moments that the real one lacks, so this one's may not be real."]}}